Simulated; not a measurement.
{"formula": "WMoSe2S2", "space_group": "P-3m1", "property": "spontaneous polarisation and its reversal", "method": {"name": "the symmetry of the structure as r²SCAN+rVV10 relaxed it, within 0.03 Å", "program": "dft", "known_error": "A shallow polar well can be lost in this method, as that of SbSI, a real ferroelectric, was in our tests."}, "notes": ["The values leave out spin–orbit coupling."], "caution": "The crystal's structure or ground state is in some doubt; see the notes after the results.", "structure": {"cell": {"a": 3.232, "c": 25.626}, "sites": [["W", "2d", "1/3", "2/3", 0.1209], ["Mo", "2d", "1/3", "2/3", 0.6291], ["Se", "2d", "1/3", "2/3", 0.3052], ["Se", "2d", "1/3", "2/3", 0.4366], ["S", "2d", "1/3", "2/3", 0.8189], ["S", "2d", "1/3", "2/3", 0.9393]], "relaxed_in": "r²SCAN+rVV10", "starting_structure": "a calculated one from the Alexandria database"}, "values": {"spontaneous_polarisation_μC_per_cm2": 0}, "ground_state": {"method": "r²SCAN+rVV10", "program": "dft", "energy_above_hull_meV_per_atom": 13, "magnetic_order": "none"}, "notes_on_the_results": {"notes": ["The polar starting structure relaxes into one that isn't polar, and so has nothing to reverse.", "The remaining notes are on the crystal's structure and ground state.", "The crystal's relaxation began in space group P3m1 with 12 atoms in the primitive cell, and ended within 0.03 Å of the higher symmetry of space group P-3m1.", "At its size, the gap in r²SCAN+rVV10 is typically 20 to 40% too narrow, by our tests, and can be under half the real one."]}}